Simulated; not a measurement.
{"formula": "Zr4GaC2S", "space_group": "P-6m2", "property": "optical response and colour of a metal", "method": {"name": "r²SCAN", "program": "dft", "known_error": "In our tests on 21 metals, its reflectance near 633 nm missed the measured one by 4 percentage points in the median, but by 19 to 28 in copper, TiN and AuAl₂, and in an earlier test by 38 in VN."}, "notes": ["The spectrum is that of independent particles, without local fields or spin–orbit coupling. The free electrons' damping isn't calculated, but taken as 0.1 eV. The transitions between bands are smeared by 0.1 eV, and their lifetimes, which would smooth peaks and dips, are left out.", "A reflectance is a flat surface's at normal incidence, and the colour is that of its mirror reflection in daylight. They and ε are means over polarisations. The film is free-standing and has that mean ε, and the sunlight is AM1.5G. The sphere is far smaller than the wavelength, and a value for a range is a mean over photon energy.", "The lowest plasmon is taken as the first energy at which ε₁ rises through zero with an ε₂ under 2, or under 5 if that zero is sharp. The strongest peak of energy loss can lie far higher. Over 8 eV ε₁ often grazes zero, so the plasmon can be many eV wide, and another zero could have counted. Its energy hasn't been tested against measurement."], "values": {"unscreened_plasma_energy_of_free_electrons_eV": 3.22, "least_unscreened_plasma_energy_over_polarisations_eV": 2.08, "polarisation_of_plasmon_and_onset": "across c", "lowest_plasmon_eV": 19.04, "interband_onset_eV": null, "reflectance_percent": {"450 nm": 42, "550 nm": 44, "633 nm": 46, "650 nm": 47}, "permittivity_at_633_nm": {"ε1": 2.0, "ε2": 15}, "interband_ε2": {"0.5 eV": 41, "0.75 eV": 33, "1 eV": 31, "1.25 eV": 28, "1.5 eV": 21, "2 eV": 14, "3 eV": 12, "5 eV": 9.0}, "colour_CIELAB": {"L*": 72, "a*": 0, "b*": 2, "C*": 2}, "sunlight_absorbed_by_an_opaque_piece_percent": 49, "daylight_through_a_10_nm_film_percent": 32, "width_of_hyperbolic_range_eV": 0.0, "absorption_of_a_small_sphere_in_water_um2_per_um3": {"400 to 700 nm": 16, "700 to 1350 nm": 5.9}, "mean_interband_ε2_from_800_to_2500_nm": 31}, "structure": {"cell": {"a": 3.382, "c": 13.14}, "sites": [["Zr", "2g", 0, 0, 0.3604], ["Zr", "2h", "1/3", "2/3", 0.1711], ["Ga", "1a", 0, 0, 0], ["C", "2i", "2/3", "1/3", 0.2656], ["S", "1d", "1/3", "2/3", 0.5]], "relaxed_in": "r²SCAN", "starting_structure": "a calculated one from the Open Quantum Materials Database"}, "ground_state": {"method": "r²SCAN", "program": "dft", "energy_above_hull_meV_per_atom": 21, "magnetic_order": "none"}, "notes_on_the_results": {"notes": ["The free electrons' plasma energy is 3.22 eV (3.7 across c and 2.1 along c). The plasmon is given for light polarised across c, where the crystal conducts best. That polarisation's ε₁ first rises through zero at 0.72 eV, but with an ε₂ of 39 that is too damped to count as a plasmon. The lowest zero that is sharp, or has little loss, is the plasmon at 19.04 eV.", "Up to 8 eV, the mean ε₂ of the transitions between bands has local peaks of 42 at 0.6 eV and 10 at 6.4 eV. For light polarised across c, the ε₂ of the transitions between bands is already over 1 at 0.3 eV, the lowest energy that is looked at, so no onset is given. A clear window, in which it stays under 1 just above the plasmon, is looked for only where the plasmon lies under 5 eV.", "At 633 nm, depending on the polarisation, it reflects 47% across c and 45% along c, a contrast of 3 points by the unrounded values.", "The absorption of a small sphere of it in water has no strong, clear peak between 0.5 and 5 eV, but rises to 45 μm² per μm³ by 5 eV. The sphere's plasmon needs ε₁ near −3.5 and a small ε₂.", "From 0.99 eV to 1.78 eV, ε₁ is negative for one polarisation and positive for another, and that is the widest of several such stretches. But to count as hyperbolic it has to be larger in size than ε₂ in both, and no such range is 0.05 eV wide. Within that stretch it comes nearest at 1.52 eV, where ε is −6.0 + 20i across c and 6.7 + 21i along c."]}, "run_times": {"this_property": ["r²SCAN single point with independent-particle optics (8 atoms, 676 k-points, 98 bands, k·p interpolation between the k-points): 84 s on 4 vCPUs (AMD EPYC)."]}}